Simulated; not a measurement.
{"formula": "Ag3Zn2F7", "space_group": "I4/mmm", "property": "spin–orbit splittings at the band edges", "method": {"name": "r²SCAN with spin–orbit coupling", "program": "dft", "known_error": "In our tests on 11 semiconductors with no atom heavier than tellurium, r²SCAN's split-off energies were typically 5% under the measured ones (in Carrier and Wei, arXiv:cond-mat/0403409), while its gaps are usually too narrow, and its spin splittings have had only one test against measurement (Sakano et al., arXiv:1205.3005)."}, "notes": ["The bands, and so the gap, were made self-consistent with spin–orbit coupling, with no atom moved.", "The crystal has an inversion, which with time reversal keeps every level twofold, so no band's spins are split.", "Coordinates of k are in the reciprocal axes of the conventional cell.", "The remaining notes are on the crystal's structure and ground state.", "r²SCAN puts Cu's and Ag's filled d levels too high, so such a compound's gap is typically 1 to 2 eV too narrow, and can close."], "structure": {"cell": {"a": 3.99, "c": 19.925}, "sites": [["Ag", "2a", 0, 0, 0], ["Ag", "4e", 0, 0, 0.1856], ["Zn", "4e", 0, 0, 0.3991], ["F", "2b", 0, 0, 0.5], ["F", "4e", 0, 0, 0.2995], ["F", "8g", 0, 0.5, 0.0972]], "relaxed_in": "r²SCAN", "starting_structure": "a calculated one from the Alexandria database"}, "values": {"r²SCAN_gap_without_the_coupling_eV": 1.68, "r²SCAN_gap_with_the_coupling_eV": 1.61, "valence_top_at": "zone-boundary point k = (0.5, 0, 0.5)", "conduction_bottom_at": "Γ", "valence_spin_splitting_meV": 0, "valence_spin_splitting_coefficient_α_eV_Å": 0, "conduction_spin_splitting_meV": 0, "conduction_spin_splitting_coefficient_α_eV_Å": 0}, "ground_state": {"method": "r²SCAN", "program": "dft", "energy_above_hull_meV_per_atom": 37, "magnetic_order": "none"}, "notes_on_the_results": {"notes": ["Without the coupling, neither edge is a threefold level that lies clear of the other bands, so no split-off energy is given."]}, "run_times": {"this_property": ["r²SCAN+SOC single point with band energies (12 atoms, 64 k-points, with a search for the band edges over many further k-points): 12 s on 16 vCPUs (AMD EPYC)."]}}